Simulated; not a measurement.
{"formula": "FrCu3S2", "space_group": "P-3m1", "property": "band gap under pressure", "method": {"name": "r²SCAN+rVV10, from cells of slightly less and more volume with the shape and atoms relaxed, at 0 K", "program": "dft", "known_error": "In our tests of r²SCAN on nine mostly stiff crystals without moments, the gap's dE/d ln V was on average 1.0 eV from the measured one and its dE/dP 7 meV per GPa, though a soft crystal's error per GPa can be many times that."}, "notes": ["The slopes leave out spin–orbit coupling, which can change them.", "The remaining notes are on the crystal's structure and ground state.", "Nearly all the compounds of Fr from which the hull is built are copies of like elements' compounds, so a missing competing phase is likelier than usual.", "r²SCAN+rVV10 puts Cu's and Ag's filled d levels too high, so such a compound's gap is typically 0.6 to 1.1 eV too narrow, and can close."], "caution": "Some of these results are doubtful; see the notes after them.", "values": {"gap_slope_with_pressure_meV_per_GPa": -88.5, "gap_slope_with_log_volume_eV": 1.81, "least_direct_gap_slope_with_log_volume_eV": 0.37, "hydrostatic_bulk_modulus_GPa": 20.4}, "structure": {"cell": {"a": 5.321, "c": 6.667}, "sites": [["Fr", "1a", 0, 0, 0], ["Cu", "3f", 0.5, 0, 0.5], ["S", "2d", "1/3", "2/3", 0.2732]], "relaxed_in": "r²SCAN+rVV10", "starting_structure": "a guess, made by putting other elements into another crystal's structure, with its cell estimated from like compounds, by learned potentials and a fit to DFT's volumes"}, "ground_state": {"method": "r²SCAN+rVV10", "program": "dft", "energy_above_hull_meV_per_atom": 11, "band_gap_eV": 1.68, "band_gap_with_spin_orbit_eV": 1.67, "magnetic_order": "none"}, "notes_on_the_results": {"notes": ["With 2% less and more volume (steps of 0.02 in ln V), and the shape and atoms relaxed, the pressure changes by +0.43 and −0.39 GPa, which is a bulk modulus of 20.4 GPa. Each 1% of volume changes a by 0.16% and c by 0.68%.", "The r²SCAN+rVV10 gap changes by −37 meV when squeezed and by +36 meV when stretched, so dE/d ln V is 1.81 eV and dE/dP is −88.5 meV per GPa.", "The least direct gap changes by −7 meV when squeezed and by +8 meV when stretched, so its dE/d ln V is 0.37 eV and its dE/dP is −18.0 meV per GPa.", "A slope of under 1 eV in the volume is within the method's error, so even its sign is unsure."]}, "run_times": {"this_property": ["r²SCAN+rVV10 relaxation in a fixed cell, 7 runs (6 atoms, 288 k-points): from 6 s (1 step) to 20 s (3 steps) on 16 vCPUs, summing to 79 s.", "r²SCAN+rVV10 single point with band energies, 3 runs (6 atoms, 72 k-points, bands at 24 k-points): 6 to 7 s each on 4 vCPUs (AMD EPYC), summing to 20 s.", "Together these used 22 vCPU-minutes."]}}